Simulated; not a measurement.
{"formula": "La3Y5Se8", "space_group": "R-3m", "property": "electric field gradients and quadrupole couplings", "method": {"name": "r²SCAN+rVV10", "program": "dft", "known_error": "In our tests on 74 crystals, 83 quadrupole couplings of various elements lay typically 10% from the measured ones, and within 25% four times in five, though small ones can be far off."}, "notes": ["The gradients are for atoms at rest. Vzz is the tensor's principal value of largest size. A coupling is the size of eQVzz/h, for the isotope's tabulated quadrupole moment Q (Stone, IAEA, INDC(NDS)-0833, 2021). A site's number counts its element's sites in the structure's order."], "caution": "Some of these results are doubtful; see the notes after them.", "values": {"sites": {"La": {"Vzz_1e21_V_per_m2": -1.28, "asymmetry": 0.47, "Vzz_axis": "at 47° to its shortest bond (to Se)", "isotope": "139La", "quadrupole_coupling_size_MHz": 6.36, "highest_NQR_line_MHz": 1.33}, "Y1": {"Vzz_1e21_V_per_m2": null}, "Y2": {"Vzz_1e21_V_per_m2": -0.52, "asymmetry": 0.0}, "Y3": {"Vzz_1e21_V_per_m2": -0.39, "asymmetry": 0.33}, "Se1": {"Vzz_1e21_V_per_m2": -0.45, "asymmetry": 0.0}, "Se2": {"Vzz_1e21_V_per_m2": 3.92, "asymmetry": 0.12}}}, "structure": {"cell": {"a": 8.256, "c": 20.535}, "sites": [["La", "9d", 0.5, 0, 0.5], ["Y", "3a", 0, 0, 0], ["Y", "3b", 0, 0, 0.5], ["Y", "9e", 0.5, 0, 0], ["Se", "6c", 0, 0, 0.2565], ["Se", "18h", 0.1625, 0.8375, 0.5876]], "relaxed_in": "r²SCAN+rVV10", "starting_structure": "a calculated one from the Alexandria database"}, "ground_state": {"method": "r²SCAN+rVV10", "program": "dft", "energy_above_hull_meV_per_atom": 9, "magnetic_order": "none"}, "notes_on_the_results": {"notes": ["In 10²¹ V/m², Vzz comes out as −0.02 (asymmetry 0.00) at Y1. That isn't given as a value, since it changes much with the k-points.", "At Y2, Y3, Se1 and Se2, a coarser mesh of k-points may change the gradient by up to a quarter, or by 0.04 × 10²¹ V/m² where it is small."]}, "run_times": {"this_property": ["r²SCAN+rVV10 single point with electric field gradients, 2 runs (16 atoms): 17 s (8×8×8 k-mesh) and 17 s (6×6×6 k-mesh) on 16 vCPUs (AMD EPYC)."]}}